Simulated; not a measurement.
{"formula": "Sr2NBr", "space_group": "R-3m", "property": "lattice thermal conductivity", "of": {"temperature_K": 300}, "method": {"name": "the phonons' Boltzmann equation with three-phonon, four-phonon and isotope scattering, and wave-like tunnelling between branches, on forces from r²SCAN", "program": "The DFT code, phono3py 4.13 and FourPhonon 1.3, with our own scripts for the force constants", "known_error": "In our test of r²SCAN near 300 K on 44 crystals that are bonded in three dimensions, it lay typically 13% above single crystals' measured values and 50% above polycrystals', and one in ten was off by a factor of 2."}, "notes": ["The conductivity is a mean over directions, for the perfect lattice as it is at 0 K, whether or not that survives to this temperature.", "The force constants were fitted to the forces in 108 randomly displaced supercells, with Born charges found by perturbation theory with r²SCAN.", "The strongest bonds set the cubic forces' share, which says little of a loosely held atom.", "The carriers' medians are weighted by the heat that each mode carries, and that of the free path needn't be the product of the other two. These medians follow whichever modes still carry the heat, so more scattering can raise them.", "Branches are counted from the lowest at each wavevector.", "The phonons' mesh has 3,969 wavevectors, and a listed mode's share of the heat is that of all its equivalent wavevectors together. The modes nearest Γ also stand for the longer waves that the mesh misses, so their shares, and those of the lowest frequencies, depend on the mesh.", "Tunnelling between branches is in the conductivity, and is left out of the shares of the heat and of the medians.", "The grains' walls are taken to scatter every phonon. The values by axis within one grain have the bulk crystal's tunnelling.", "Wavevectors q are in the reciprocal axes of the conventional cell.", "The remaining notes are on the crystal's structure and ground state.", "The gap in r²SCAN is typically 20 to 30% too narrow, by our tests."], "structure": {"cell": {"a": 3.932, "c": 21.985}, "sites": [["Sr", "6c", 0, 0, 0.2728], ["N", "3a", 0, 0, 0], ["Br", "3b", 0, 0, 0.5]], "relaxed_in": "r²SCAN", "starting_structure": "a measured one from the Crystallography Open Database"}, "values": {"conductivity_W_per_m_K": 3.6, "conductivity_by_axis_W_per_m_K": {"a": 4.2, "b": 4.2, "c": 2.4}, "isotopically_pure_conductivity_W_per_m_K": 3.7, "conductivity_in_100_nm_grains_W_per_m_K": 2.9, "conductivity_by_axis_within_one_100_nm_grain_W_per_m_K": {"a": 3.5, "b": 3.5, "c": 1.9}, "frequency_below_which_heat_is_carried_in_100_nm_grains_cm-1": {"50%": 76, "90%": 143}, "percent_of_heat_by_the_lowest_three_branches_in_100_nm_grains": 66, "lattice_thermal_diffusivity_mm2_per_s": 2.3, "isochoric_heat_capacity_MJ_per_m3_K": 1.58, "heat_carriers": {"median_free_path_nm": 14, "median_speed_km_per_s": 2.2, "median_lifetime_ps": 6.2, "percent_of_heat_capacity_that_carries_half_the_heat": 4.4}, "frequency_below_which_heat_is_carried_cm-1": {"50%": 68, "90%": 133}, "percent_of_heat_by_frequency_cm-1": {"0 to 50": 33, "50 to 100": 46, "100 to 150": 14, "150 to 200": 2, "200 to 250": 0, "250 to 300": 2, "over 300": 3}, "percent_of_heat_by_branch": {"1": 25, "2": 24, "3": 22, "4": 8, "5": 7, "6": 1, "7 to 12": 14}, "modes_that_carry_the_most_heat": [{"branch": 3, "at": "q = (1/21, 0, 0)", "equivalent_wavevectors": 6, "frequency_cm-1": 21, "speed_km_per_s": 4.5, "lifetime_ps": 53, "percent_of_heat": 3.5}, {"branch": 1, "at": "q = (0, 1/21, 1/3)", "equivalent_wavevectors": 6, "frequency_cm-1": 18, "speed_km_per_s": 2.7, "lifetime_ps": 85, "percent_of_heat": 1.9}, {"branch": 2, "at": "q = (1/21, 0, 0)", "equivalent_wavevectors": 6, "frequency_cm-1": 12, "speed_km_per_s": 2.7, "lifetime_ps": 78, "percent_of_heat": 1.8}, {"branch": 2, "at": "q = (1/21, 0, 1/3)", "equivalent_wavevectors": 6, "frequency_cm-1": 18, "speed_km_per_s": 2.7, "lifetime_ps": 64, "percent_of_heat": 1.4}, {"branch": 3, "at": "q = (1/21, 1/21, 0)", "equivalent_wavevectors": 6, "frequency_cm-1": 36, "speed_km_per_s": 4.3, "lifetime_ps": 23, "percent_of_heat": 1.1}, {"branch": 3, "at": "q = (0, 1/21, 1/3)", "equivalent_wavevectors": 6, "frequency_cm-1": 29, "speed_km_per_s": 4.1, "lifetime_ps": 17, "percent_of_heat": 0.9}, {"branch": 3, "at": "q = (0, 0, 1/3)", "equivalent_wavevectors": 2, "frequency_cm-1": 22, "speed_km_per_s": 4.4, "lifetime_ps": 28, "percent_of_heat": 0.7}, {"branch": 3, "at": "q = (1/21, 0, 1/3)", "equivalent_wavevectors": 6, "frequency_cm-1": 31, "speed_km_per_s": 4.4, "lifetime_ps": 12, "percent_of_heat": 0.7}], "heat_capacity_weighted_anharmonic_linewidth_percent_of_frequency": 3.2, "cubic_forces_at_classical_thermal_displacements_percent_of_harmonic": 17, "four_phonon_percent_of_heat_carrying_phonons_scattering": 11, "tunnelling_percent_of_conductivity": 4}, "ground_state": {"method": "r²SCAN", "program": "dft", "energy_above_hull_meV_per_atom": 0, "magnetic_order": "none"}, "notes_on_the_results": {"notes": ["The conductivity would be 17% higher without four-phonon scattering, and 5% lower in the relaxation-time approximation.", "Our own correction for the longest sound waves, which phono3py's mesh samples poorly, gives 5% of the conductivity.", "Tunnelling isn't calculated again for the mean values without four-phonon scattering, with one isotope of each element and in grains, but is held at 0.13 W/(m K).", "By the fitted force constants, the lowest optical mode at Γ is 81 cm⁻¹, moving the atoms mostly perpendicular to c, with 70% of its kinetic energy on Br and 29% on Sr; and the lowest mode of the waves that double the cell, at q = (0, 0, 3/2), is 45 cm⁻¹, moving the atoms mostly perpendicular to c, with 94% of its kinetic energy on Sr.", "A separate calculation of its harmonic spectrum, by frozen waves, found no imaginary mode at its own wavevectors."]}, "run_times": {"this_property": ["Drawing of randomly displaced supercells: 1 s on 4 vCPUs (AMD EPYC).", "r²SCAN single point, 108 runs: from 6 s (16 atoms, 2×2×2 k-mesh) to 26 s (32 atoms, 2×2×2 k-mesh) on 4 vCPUs (AMD EPYC), summing to 23 min.", "r²SCAN single point, 4 runs (32 atoms, 12 k-points): 9 to 14 s each on 16 vCPUs (AMD EPYC), summing to 44 s.", "r²SCAN DFPT permittivity and Born charges with their ground state (4 atoms, 196 k-points, further k-points of its own for the field's response): 16 s on 4 vCPUs (AMD EPYC).", "phono3py and FourPhonon, phonon Boltzmann transport with three-phonon scattering and randomly sampled four-phonon processes, after a fit of force constants to given forces (4 atoms, 3,969 three-phonon q-points): 4.5 min on 16 vCPUs (AMD EPYC).", "Together these used 3.0 vCPU-hours."]}}